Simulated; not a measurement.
{"material": "amorphous SiO₂/largely crystalline HfO₂ with an oxide layer of 75% Dy and 25% Al", "family": "dipole layers between amorphous silica and largely crystalline hafnia", "design": {"dopant": "Dy", "codopant": "Al", "share": 25}, "added_cations_1e14_per_cm2": {"Al": 1.81, "Dy": 5.44}, "method": "Learned potentials made this structure. NEP89 quenched the two films, and PET-MAD relaxed them, and then, with every mass set to 25 u, melted the middle of the stack at 5000 K, held it at 3200 K for 4.5 ps, cooled it to 1400 K in 9 ps and then to 100 K, and relaxed it. r²SCAN in our DFT code at 500 eV (PAW, Γ point, dipole correction) then relaxed it for up to 12 steps, towards 0.12 eV/Å. Atoms tagged 0 stayed where the potentials put them, and those tagged 2 moved as one body. The undoped stacks' and crystalline oxides' values were calculated beforehand in our DFT code, with the same PAW files. A threshold shift is the vacuum step of a blank, which is the same stack with a layer of HfO₂, less this stack's. The learned potential is poor for open 4f shells, so it melted Y in place of Dy, and only the DFT relaxation tells the two apart. There Dy is trivalent, with its 4f electrons held in the core, so their levels are left out of the gap.", "check_against_measurements": "This method missed its check: for six elements, differences between mean shifts were 0.32 V off, where 0.25 was allowed and predicting no change gives 0.44. That supports a large change's direction, and not its size. The other quantities are unchecked. Measured with Al alone, in other stacks: +40 mV for each 10¹⁴/cm² (Suarez-Segovia et al., IEEE Electron Device Letters), and +0.12 V for 0.56 nm of its oxide (Zheng et al., IEEE Transactions on Electron Devices, 2022). Measured with Dy alone, in other stacks: about −0.25 V from a 1 nm cap, of which an unknown share reached the interface (Van Elshocht et al., Journal of Vacuum Science and Technology B 27, 209, 2009).", "limits": "There is no silicon channel, gate metal or fixed charge, and the layer was put at the interface by hand. The potentials have no explicit long-range electrostatics. PET-MAD's energies favour large dipoles more than r²SCAN's do, so it probably exaggerates differences between layers. The slab's free faces can set its gap. The melt's height is fixed by an assumed volume for each oxide, which the added thickness mostly repeats.", "note": "This is one small glass. Its step scatters from glass to glass by 0.6 to 1.2 V, depending on the layer, so only the mean of many is a prediction. A state's shares are as our DFT code divides it among the atoms, and another division would give other shares.", "caution": "Some of these results are doubtful; see the notes after them.", "zero_of_the_shifts": "The blank only adds HfO₂ to HfO₂, which should shift nothing, yet its vacuum step lies 0.26 ± 0.05 V from that of the stack with no layer, for an unknown cause. So the zero of these shifts is unsure by about that much, and those from the blank were mostly more negative than the measured ones.", "threshold_shift_of_all_cells_V": {"mean": -0.287, "standard_error": 0.082, "cells": 128, "mean_from_the_stack_with_no_layer": -0.023}, "r2SCAN": {"vacuum_step_hafnia_less_silica_eV": -2.198, "slab_gap_eV": 3.587, "highest_filled_state_shares": {"O": 0.93, "Si": 0.07, "Hf": 0.0, "Dy": 0.0, "Al": 0.0}, "lowest_empty_state_shares": {"O": 0.39, "Si": 0.0, "Hf": 0.61, "Dy": 0.0, "Al": 0.0}, "threshold_shift_V": 0.829, "largest_force_left_eV_per_angstrom": 0.08, "dopants": {"Al": {"effective_coordination_number": 3.97, "oxygen_bond_angstrom": 1.761, "share_of_its_oxygens_on_Si": 0.38, "share_of_its_oxygens_on_Hf": 0.5}, "Dy": {"effective_coordination_number": 5.4, "oxygen_bond_angstrom": 2.265, "share_of_its_oxygens_on_Si": 0.59, "share_of_its_oxygens_on_Hf": 0.45}}, "Si_O_Si_bridges": 41, "oxygens_on_one_Si": 13, "O_O_bonds": 0}, "structure_from_the_learned_potentials": {"cell_angstrom": [10.5, 10.5, 29.0], "elements": "O O Si O O O O Si Si O O Si O O O Si O O Si Si Si O O Si O O O Si O O Si Si O O O O O Si Si O O O Si Si O O Si O O Si O O O O O O O O O Si O Si Si O O O O Si Si O O Si Hf O O O Hf Hf O O O Hf O Hf O Hf Hf O O Hf Hf O O O O Hf O O O O Hf Hf O Hf Hf O O O O O O O O O Hf Hf Hf Hf O O O O O Hf O O Hf O O O O Hf O O O Hf Hf O O O Hf O O O O Dy O Dy Dy O Dy O O O Al O O Al O Dy O O Dy O", "tags": "10001011101011000110110111110011001110110101000100010101111001010000100011221212111121222222212221121212211211221112122212211111111212221122122111111111111111111111", "positions_angstrom": [[9.57, 1.764, 11.231], [0.514, 7.755, 8.021], [7.578, 5.099, 6.06], [5.448, 2.96, 7.414], [10.38, 9.856, 10.792], [6.96, 9.418, 5.843], [8.956, 5.135, 12.046], [8.995, 1.61, 12.776], [2.695, 0.499, 9.534], [1.35, 4.02, 5.475], [10.024, 4.567, 14.422], [0.034, 3.964, 6.46], [1.286, 1.314, 9.74], [0.957, 9.225, 13.269], [3.249, 5.728, 5.706], [6.077, 6.374, 8.314], [7.47, 6.648, 5.486], [9.859, 6.171, 9.766], [10.283, 0.831, 10.112], [3.808, 7.034, 6.47], [3.907, 5.121, 13.383], [4.619, 2.3, 14.917], [5.039, 7.69, 5.641], [6.61, 10.129, 12.316], [1.095, 5.636, 11.666], [6.634, 2.196, 10.294], [6.607, 9.985, 10.674], [4.86, 5.158, 10.605], [6.71, 7.757, 7.747], [0.316, 5.029, 7.651], [6.629, 0.795, 9.718], [0.477, 8.745, 11.805], [4.504, 6.445, 7.844], [2.979, 3.756, 7.547], [2.786, 4.021, 13.909], [3.296, 0.06, 10.956], [8.185, 2.95, 13.256], [4.164, 3.02, 8.371], [10.042, 6.09, 11.373], [6.429, 8.814, 13.219], [4.05, 3.232, 5.223], [1.982, 6.088, 9.33], [5.555, 2.891, 5.808], [8.712, 4.483, 13.51], [9.461, 0.794, 8.654], [3.743, 1.508, 8.779], [9.966, 0.881, 7.124], [2.564, 1.556, 13.296], [0.534, 10.145, 6.812], [2.902, 4.169, 5.956], [2.411, 9.718, 8.551], [6.118, 5.925, 9.882], [6.595, 4.036, 5.296], [4.91, 4.636, 12.172], [0.008, 2.388, 6.848], [5.376, 0.576, 12.833], [7.496, 5.194, 14.299], [3.843, 6.39, 10.755], [1.794, 8.076, 11.104], [0.559, 6.25, 8.662], [9.084, 4.483, 5.894], [3.104, 2.528, 14.47], [1.488, 8.949, 7.465], [4.383, 3.916, 9.701], [8.576, 0.774, 6.314], [6.12, 1.372, 5.632], [6.996, 5.216, 7.595], [7.029, 0.372, 6.569], [2.256, 6.533, 10.885], [2.605, 8.134, 6.58], [6.599, 0.377, 8.193], [6.583, 7.89, 6.122], [1.523, 2.068, 18.353], [3.018, 0.388, 18.05], [6.521, 5.546, 23.769], [1.602, 0.298, 21.963], [4.15, 3.894, 19.466], [2.713, 9.045, 22.245], [1.489, 9.057, 16.197], [9.378, 3.797, 21.764], [6.602, 1.68, 16.391], [4.173, 6.127, 16.55], [6.029, 7.636, 18.844], [9.429, 3.69, 19.513], [4.078, 2.048, 23.733], [1.742, 9.058, 18.142], [0.126, 0.295, 23.35], [4.132, 0.299, 21.769], [9.327, 2.048, 23.724], [2.716, 2.048, 22.254], [7.962, 5.546, 22.241], [9.325, 5.551, 23.72], [6.522, 9.041, 23.77], [2.412, 4.11, 18.232], [1.269, 2.046, 23.777], [5.377, 0.293, 23.354], [4.129, 3.795, 21.77], [3.268, 9.068, 20.017], [10.102, 1.326, 13.885], [6.848, 3.794, 21.962], [4.352, 7.254, 19.757], [5.376, 7.293, 23.347], [8.318, 9.023, 20.068], [5.376, 3.794, 23.355], [7.964, 2.045, 22.247], [5.442, 5.427, 19.899], [2.934, 5.667, 20.138], [1.599, 3.796, 21.964], [8.25, 5.526, 20.089], [2.037, 2.296, 15.748], [9.376, 7.295, 21.758], [6.849, 0.295, 21.96], [7.726, 3.755, 18.133], [5.884, 10.372, 18.664], [6.998, 1.722, 18.32], [0.124, 3.796, 23.353], [7.33, 8.967, 18.04], [2.712, 5.548, 22.247], [1.268, 5.549, 23.771], [9.38, 0.3, 21.762], [8.469, 7.197, 18.085], [4.127, 7.294, 21.763], [6.521, 2.042, 23.773], [4.218, 0.463, 19.61], [8.21, 1.981, 20.065], [0.241, 2.062, 19.893], [9.685, 0.218, 19.651], [2.909, 2.129, 20.018], [6.426, 6.053, 16.584], [8.402, 0.238, 18.08], [5.356, 2.248, 19.416], [0.124, 7.296, 23.345], [0.355, 9.032, 19.743], [1.595, 7.296, 21.953], [4.079, 9.044, 23.72], [7.962, 9.045, 22.239], [6.913, 5.659, 18.492], [6.905, 9.036, 16.107], [6.846, 7.295, 21.952], [1.27, 9.043, 23.77], [9.735, 7.227, 19.647], [9.328, 9.047, 23.715], [4.077, 5.549, 23.725], [0.19, 5.28, 19.816], [0.531, 0.332, 18.003], [2.496, 7.927, 14.522], [4.53, 7.762, 15.488], [0.98, 4.298, 15.824], [1.165, 0.316, 14.785], [7.966, 0.357, 12.794], [6.276, 3.751, 15.636], [0.878, 7.1, 18.33], [3.364, 7.274, 18.04], [2.323, 5.993, 15.857], [1.651, 5.611, 18.904], [3.473, 9.908, 14.185], [4.863, 5.238, 14.701], [3.629, 0.308, 12.628], [0.01, 3.38, 17.705], [5.484, 0.017, 15.119], [3.135, 6.474, 13.088], [4.968, 4.371, 17.597], [6.555, 7.224, 14.712], [9.845, 7.588, 12.003]]}, "structure_after_r2SCAN": {"cell_angstrom": [10.5, 10.5, 29.0], "elements": "O O Si O O O O Si Si O O Si O O O Si O O Si Si Si O O Si O O O Si O O Si Si O O O O O Si Si O O O Si Si O O Si O O Si O O O O O O O O O Si O Si Si O O O O Si Si O O Si Hf O O O Hf Hf O O O Hf O Hf O Hf Hf O O Hf Hf O O O O Hf O O O O Hf Hf O Hf Hf O O O O O O O O O Hf Hf Hf Hf O O O O O Hf O O Hf O O O O Hf O O O Hf Hf O O O Hf O O O O Dy O Dy Dy O Dy O O O Al O O Al O Dy O O Dy O", "tags": "10001011101011000110110111110011001110110101000100010101111001010000100011221212111121222222212221121212211211221112122212211111111212221122122111111111111111111111", "positions_angstrom": [[9.62, 1.695, 11.304], [0.514, 7.755, 8.021], [7.578, 5.099, 6.06], [5.448, 2.96, 7.414], [10.487, 9.834, 10.801], [6.96, 9.418, 5.843], [9.156, 5.127, 12.0], [9.167, 1.666, 12.893], [2.708, 0.501, 9.517], [1.35, 4.02, 5.475], [10.413, 4.658, 14.298], [0.034, 3.964, 6.46], [1.294, 1.327, 9.711], [1.289, 9.342, 13.211], [3.249, 5.728, 5.706], [6.077, 6.374, 8.314], [7.47, 6.648, 5.486], [9.93, 6.248, 9.817], [10.327, 0.808, 10.133], [3.808, 7.034, 6.47], [4.19, 5.201, 13.329], [5.023, 2.368, 14.724], [5.039, 7.69, 5.641], [6.891, 10.233, 12.163], [1.268, 5.636, 11.612], [7.012, 2.403, 10.071], [7.28, 10.208, 10.59], [4.974, 5.126, 10.56], [6.71, 7.757, 7.747], [0.316, 5.029, 7.651], [7.08, 0.973, 9.582], [0.7, 8.78, 11.813], [4.504, 6.445, 7.844], [2.979, 3.756, 7.547], [3.108, 4.092, 13.936], [3.276, 0.052, 10.944], [8.432, 3.052, 13.391], [4.164, 3.02, 8.371], [10.224, 6.137, 11.399], [6.703, 8.878, 12.987], [4.05, 3.232, 5.223], [2.03, 6.095, 9.237], [5.555, 2.891, 5.808], [9.037, 4.577, 13.505], [9.461, 0.794, 8.654], [3.743, 1.508, 8.779], [9.966, 0.881, 7.124], [2.827, 1.648, 13.264], [0.534, 10.145, 6.812], [2.902, 4.169, 5.956], [2.411, 9.718, 8.551], [6.206, 5.932, 9.868], [6.595, 4.036, 5.296], [5.104, 4.62, 12.11], [0.008, 2.388, 6.848], [5.578, 0.634, 12.479], [7.904, 5.38, 14.305], [3.936, 6.342, 10.683], [1.938, 8.071, 11.03], [0.559, 6.25, 8.662], [9.084, 4.483, 5.894], [3.475, 2.578, 14.413], [1.488, 8.949, 7.465], [4.444, 3.883, 9.703], [8.576, 0.774, 6.314], [6.12, 1.372, 5.632], [6.996, 5.216, 7.595], [7.029, 0.372, 6.569], [2.367, 6.529, 10.766], [2.605, 8.134, 6.58], [6.599, 0.377, 8.193], [6.583, 7.89, 6.122], [2.106, 2.267, 18.104], [3.601, 0.58, 17.846], [7.151, 5.776, 23.551], [2.232, 0.528, 21.745], [4.706, 4.074, 19.177], [3.343, 9.274, 22.027], [1.929, 9.166, 16.092], [10.009, 4.026, 21.547], [7.086, 1.832, 16.208], [4.591, 6.217, 16.398], [6.692, 7.911, 18.758], [10.019, 3.905, 19.296], [4.709, 2.278, 23.516], [2.334, 9.275, 17.993], [0.756, 0.524, 23.132], [4.762, 0.528, 21.551], [9.957, 2.277, 23.507], [3.346, 2.277, 22.036], [8.593, 5.775, 22.023], [9.956, 5.78, 23.503], [7.152, 9.27, 23.552], [2.893, 4.336, 18.043], [1.9, 2.276, 23.559], [6.007, 0.522, 23.136], [4.759, 4.024, 21.552], [3.872, 9.29, 19.826], [10.328, 1.352, 13.922], [7.478, 4.023, 21.744], [4.963, 7.474, 19.532], [6.006, 7.522, 23.13], [8.931, 9.258, 19.84], [6.007, 4.023, 23.137], [8.595, 2.274, 22.029], [6.003, 5.626, 19.485], [3.537, 5.88, 19.922], [2.229, 4.025, 21.746], [8.852, 5.795, 19.9], [2.466, 2.381, 15.736], [10.006, 7.524, 21.54], [7.479, 0.524, 21.742], [8.264, 4.004, 17.947], [6.482, 10.606, 18.481], [7.567, 1.962, 18.113], [0.754, 4.025, 23.135], [7.895, 9.232, 17.812], [3.343, 5.777, 22.03], [1.898, 5.778, 23.553], [10.01, 0.529, 21.544], [9.081, 7.457, 17.832], [4.757, 7.523, 21.546], [7.152, 2.272, 23.556], [4.811, 0.685, 19.399], [8.807, 2.192, 19.849], [0.836, 2.286, 19.671], [10.268, 0.469, 19.419], [3.497, 2.337, 19.782], [6.777, 6.216, 16.494], [8.981, 0.481, 17.835], [5.949, 2.46, 19.241], [0.754, 7.525, 23.127], [0.956, 9.299, 19.569], [2.226, 7.526, 21.735], [4.709, 9.273, 23.502], [8.593, 9.274, 22.022], [7.592, 5.973, 18.276], [7.349, 9.212, 15.907], [7.477, 7.524, 21.734], [1.901, 9.272, 23.552], [10.326, 7.487, 19.446], [9.958, 9.276, 23.497], [4.707, 5.778, 23.507], [0.754, 5.503, 19.615], [1.096, 0.55, 17.764], [2.93, 8.085, 14.416], [4.951, 7.819, 15.284], [1.433, 4.464, 15.656], [1.476, 0.419, 14.788], [7.991, 0.538, 13.09], [6.664, 3.872, 15.471], [1.482, 7.345, 18.216], [3.964, 7.525, 17.842], [2.707, 6.184, 15.785], [2.214, 5.834, 18.736], [3.885, 10.066, 14.131], [5.234, 5.326, 14.566], [3.841, 0.378, 12.53], [0.51, 3.563, 17.508], [6.028, 0.262, 14.843], [3.379, 6.519, 13.049], [5.299, 4.306, 17.244], [6.959, 7.404, 14.574], [10.092, 7.606, 12.12]]}, "notes_on_the_results": {"known_limit": "Where our DFT code holds a lanthanide's 4f shell in the core, it uses pslibrary's PAW files with an added f projector. That projector was set by agreement with VASP, so a repeat in VASP isn't wholly independent. "}, "run_times": ["melt and quench of 2 cells with the learned potential PET-MAD, 64 runs (164 atoms): 2,226 to 5,604 s each on 4 vCPUs (AMD EPYC, Intel Xeon).", "r²SCAN relaxation in our DFT code, 128 runs (164 atoms): 126 to 999 s each on 16 vCPUs (AMD EPYC, Intel Xeon).", "HSE06 single point in our DFT code, 4 runs (164 atoms): 630 to 1,630 s each on 16 vCPUs (AMD EPYC, Intel Xeon)."]}